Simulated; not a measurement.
{"series": "Ions by the loss of NH2 from Ta(NtBu)(NH2)ₙ, in the gas", "what_changes": "the number of NH2 ligands, n", "about": "These values are gathered from the members' own records, and the series may have further members that aren't given here. A pair of members is compared in the methods that have both. The methods disagree on it if two put it in opposite orders, each by more than any stated margin, and it's otherwise too close to tell if one is within that margin. Signs are counted likewise. A percentage is null where the mean size is within the margin. Agreement between methods doesn't show that they're right.", "quantities": [{"quantity": "the threshold at 0 K of dissociative attachment, with the electron on what is lost, in eV", "methods_and_checks": ["A threshold is the least energy that an electron has to bring for the parts at rest, with no barrier or resonance calculated, and a negative one means that the step gives out energy. Single points in PySCF, in a triple-zeta basis with diffuse functions (quadruple zeta for CCSD(T)), on ωB97X-D3(BJ) structures, with a shared spin–orbit shift and, unless the value is vertical, zero-point energy. A member may never have been made. Each ion has the lowest form that any start reached. Other isomers weren't searched for, and may lie lower. Thresholds of attachment aren't checked against measurements."], "members": [{"member": "e⁻ + Ta(NtBu)(NH2) → Ta(NtBu) + NH2⁻", "note": "In the reference determinant of CCSD(T), Ta(NtBu)(NH2) is a mixture of spins (⟨S²⟩ is 0.45, against 0.00 for a pure singlet), which makes CCSD(T) and B2GP-PLYP-D3(BJ) less sure.", "ωB97M-V": 3.4, "PBE0-D3(BJ)": 3.56, "r²SCAN-D4": 3.63, "B2GP-PLYP-D3(BJ)": 3.38, "CCSD(T)": 3.37}, {"member": "e⁻ + Ta(NtBu)(NH2)2 → Ta(NtBu)(NH2) + NH2⁻", "note": "In the reference determinant of B2GP-PLYP-D3(BJ), Ta(NtBu)(NH2) is a mixture of spins (⟨S²⟩ is 0.65, against 0.00 for a pure singlet), which makes B2GP-PLYP-D3(BJ) less sure.", "ωB97M-V": 3.86, "PBE0-D3(BJ)": 3.97, "r²SCAN-D4": 4.01, "B2GP-PLYP-D3(BJ)": 3.92}, {"member": "e⁻ + Ta(NtBu)(NH2)3 → Ta(NtBu)(NH2)2 + NH2⁻", "ωB97M-V": 3.76, "PBE0-D3(BJ)": 3.8, "r²SCAN-D4": 3.74, "B2GP-PLYP-D3(BJ)": 3.82}], "agreement": {"margin": 0.05, "all methods": {"on_each_member's_sign": {"agree": 3, "disagree": 0}, "on_each_pair's_order": {"agree": 3, "disagree": 0}}, "PBE0-D3(BJ) against ωB97M-V": {"on_each_member's_sign": {"agree": 3, "disagree": 0}, "on_each_pair's_order": {"agree": 3, "disagree": 0}, "mean_difference": 0.103, "mean_absolute_difference_as_percent_of_the_mean_size": 2.8, "mean_absolute_difference_in_changes_between_members_as_percent_of_their_mean_size": 26.1}, "r²SCAN-D4 against ωB97M-V": {"on_each_member's_sign": {"agree": 3, "disagree": 0}, "on_each_pair's_order": {"agree": 3, "disagree": 0}, "mean_difference": 0.12, "mean_absolute_difference_as_percent_of_the_mean_size": 3.6, "mean_absolute_difference_in_changes_between_members_as_percent_of_their_mean_size": 54.3}, "B2GP-PLYP-D3(BJ) against ωB97M-V": {"on_each_member's_sign": {"agree": 3, "disagree": 0}, "on_each_pair's_order": {"agree": 3, "disagree": 0}, "mean_difference": 0.0333, "mean_absolute_difference_as_percent_of_the_mean_size": 1.3, "mean_absolute_difference_in_changes_between_members_as_percent_of_their_mean_size": 17.4}}}, {"quantity": "the threshold at 0 K of dissociative ionisation, in eV", "methods_and_checks": ["A threshold is the least energy that an electron has to bring for the parts at rest, with no barrier or resonance calculated, and a negative one means that the step gives out energy. Single points in PySCF, in a triple-zeta basis with diffuse functions (quadruple zeta for CCSD(T)), on ωB97X-D3(BJ) structures, with a shared spin–orbit shift and, unless the value is vertical, zero-point energy. A member may never have been made. Each ion has the lowest form that any start reached. Other isomers weren't searched for, and may lie lower. The check that follows covers only the members that are marked as within it. On 16 measured thresholds of dissociative ionisation (of halomethanes, three hydrides and three carbonyls), ωB97M-V is off by a mean of 0.25 eV (2.1%), which passes the limit of 3% that was set beforehand, as do its trends."], "members": [{"member": "e⁻ + Ta(NtBu)(NH2) → Ta(NtBu)⁺ + NH2 + 2 e⁻", "note": "The methods disagree on the spin of Ta(NtBu)⁺: the triplet is lower in PBE0-D3(BJ) and r²SCAN-D4, by up to 0.06 eV. The relaxed Ta(NtBu)⁺ is taken as the singlet in every method. In the reference determinant of CCSD(T), Ta(NtBu)(NH2) is a mixture of spins (⟨S²⟩ is 0.45, against 0.00 for a pure singlet), which makes CCSD(T) and B2GP-PLYP-D3(BJ) less sure. Its own record has more doubts.", "ωB97M-V": 10.96, "PBE0-D3(BJ)": 10.84, "r²SCAN-D4": 10.8, "B2GP-PLYP-D3(BJ)": 10.79, "CCSD(T)": 11.06}, {"member": "e⁻ + Ta(NtBu)(NH2)2 → Ta(NtBu)(NH2)⁺ + NH2 + 2 e⁻", "ωB97M-V": 10.92, "PBE0-D3(BJ)": 10.67, "r²SCAN-D4": 10.65, "B2GP-PLYP-D3(BJ)": 10.68}, {"member": "e⁻ + Ta(NtBu)(NH2)3 → Ta(NtBu)(NH2)2⁺ + NH2 + 2 e⁻", "ωB97M-V": 10.77, "PBE0-D3(BJ)": 10.56, "r²SCAN-D4": 10.51, "B2GP-PLYP-D3(BJ)": 10.61}], "agreement": {"margin": 0.05, "all methods": {"on_each_member's_sign": {"agree": 3, "disagree": 0}, "on_each_pair's_order": {"agree": 2, "disagree": 0, "too_close_to_tell": 1}}, "PBE0-D3(BJ) against ωB97M-V": {"on_each_member's_sign": {"agree": 3, "disagree": 0}, "on_each_pair's_order": {"agree": 2, "disagree": 0, "too_close_to_tell": 1}, "mean_difference": -0.193, "mean_absolute_difference_as_percent_of_the_mean_size": 1.8, "mean_absolute_difference_in_changes_between_members_as_percent_of_their_mean_size": 68.4}, "r²SCAN-D4 against ωB97M-V": {"on_each_member's_sign": {"agree": 3, "disagree": 0}, "on_each_pair's_order": {"agree": 2, "disagree": 0, "too_close_to_tell": 1}, "mean_difference": -0.23, "mean_absolute_difference_as_percent_of_the_mean_size": 2.1, "mean_absolute_difference_in_changes_between_members_as_percent_of_their_mean_size": 57.9}, "B2GP-PLYP-D3(BJ) against ωB97M-V": {"on_each_member's_sign": {"agree": 3, "disagree": 0}, "on_each_pair's_order": {"agree": 2, "disagree": 0, "too_close_to_tell": 1}, "mean_difference": -0.19, "mean_absolute_difference_as_percent_of_the_mean_size": 1.7, "mean_absolute_difference_in_changes_between_members_as_percent_of_their_mean_size": 42.1}}}, {"quantity": "the threshold at 0 K of dissociative attachment, with the electron on what remains, in eV", "methods_and_checks": ["A threshold is the least energy that an electron has to bring for the parts at rest, with no barrier or resonance calculated, and a negative one means that the step gives out energy. Single points in PySCF, in a triple-zeta basis with diffuse functions (quadruple zeta for CCSD(T)), on ωB97X-D3(BJ) structures, with a shared spin–orbit shift and, unless the value is vertical, zero-point energy. A member may never have been made. Each ion has the lowest form that any start reached. Other isomers weren't searched for, and may lie lower. Thresholds of attachment aren't checked against measurements."], "members": [{"member": "e⁻ + Ta(NtBu)(NH2) → Ta(NtBu)⁻ + NH2", "note": "In the reference determinant of CCSD(T), Ta(NtBu)(NH2) is a mixture of spins (⟨S²⟩ is 0.45, against 0.00 for a pure singlet), which makes CCSD(T) and B2GP-PLYP-D3(BJ) less sure. In the reference determinant of CCSD(T), Ta(NtBu)⁻ is a mixture of spins (⟨S²⟩ is 2.20, against 2.00 for a pure triplet), which makes CCSD(T) and B2GP-PLYP-D3(BJ) less sure.", "ωB97M-V": 3.66, "PBE0-D3(BJ)": 3.55, "r²SCAN-D4": 3.54, "B2GP-PLYP-D3(BJ)": 3.8, "CCSD(T)": 3.6}, {"member": "e⁻ + Ta(NtBu)(NH2)2 → Ta(NtBu)(NH2)⁻ + NH2", "ωB97M-V": 3.71, "PBE0-D3(BJ)": 3.81, "r²SCAN-D4": 3.83, "B2GP-PLYP-D3(BJ)": 3.79}, {"member": "e⁻ + Ta(NtBu)(NH2)3 → Ta(NtBu)(NH2)2⁻ + NH2", "ωB97M-V": 3.9, "PBE0-D3(BJ)": 3.89, "r²SCAN-D4": 3.86, "B2GP-PLYP-D3(BJ)": 3.87}], "agreement": {"margin": 0.05, "all methods": {"on_each_member's_sign": {"agree": 3, "disagree": 0}, "on_each_pair's_order": {"agree": 1, "disagree": 0, "too_close_to_tell": 2}}, "PBE0-D3(BJ) against ωB97M-V": {"on_each_member's_sign": {"agree": 3, "disagree": 0}, "on_each_pair's_order": {"agree": 2, "disagree": 0, "too_close_to_tell": 1}, "mean_difference": -0.00667, "mean_absolute_difference_as_percent_of_the_mean_size": 2.0, "mean_absolute_difference_in_changes_between_members_as_percent_of_their_mean_size": 87.5}, "r²SCAN-D4 against ωB97M-V": {"on_each_member's_sign": {"agree": 3, "disagree": 0}, "on_each_pair's_order": {"agree": 1, "disagree": 0, "too_close_to_tell": 2}, "mean_difference": -0.0133, "mean_absolute_difference_as_percent_of_the_mean_size": 2.5, "mean_absolute_difference_in_changes_between_members_as_percent_of_their_mean_size": 100.0}, "B2GP-PLYP-D3(BJ) against ωB97M-V": {"on_each_member's_sign": {"agree": 3, "disagree": 0}, "on_each_pair's_order": {"agree": 2, "disagree": 0, "too_close_to_tell": 1}, "mean_difference": 0.0633, "mean_absolute_difference_as_percent_of_the_mean_size": 2.2, "mean_absolute_difference_in_changes_between_members_as_percent_of_their_mean_size": 70.8}}}]}